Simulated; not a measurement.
{"formula": "Ti3AlC2", "space_group": "P6_3/mmc", "property": "vacancy", "of": {"defect": "C vacancy", "charge": 0}, "method": {"name": "r²SCAN supercell, relaxed in a fixed cell", "program": "dft", "known_error": "In 25 pure metals the vacancy's energy was 0.3 eV from the measured one on average and up to 1.1 eV off; no alloy or metallic compound was checked, and of magnetic compounds only two oxides, whose O vacancies were 0.3 and 0.9 eV too high."}, "notes": ["It is in a supercell of 108 atoms that repeats every 9.2 Å.", "In the compound the chemical potential of C is at most its element's, and wherever it is lower, the vacancy costs less by as much."], "values": {"formation_energy_with_its_atom_put_in_its_element_eV": 2.77, "the_same_with_no_atom_moved_eV": 3.02, "element_as": "graphite (space group P6_3/mmc)", "change_of_net_moment_muB": 0.0}, "structure": {"cell": {"a": 3.069, "c": 18.631}, "sites": [["Ti", "2a", 0, 0, 0], ["Ti", "4f", "1/3", "2/3", 0.1271], ["Al", "2b", 0, 0, 0.25], ["C", "4f", "1/3", "2/3", 0.5694]], "relaxed_in": "r²SCAN", "starting_structure": "a calculated one from the Materials Project"}, "ground_state": {"method": "r²SCAN", "program": "dft", "energy_above_hull_meV_per_atom": 0, "magnetic_order": "none"}, "notes_on_the_results": {"notes": ["Relaxing moves the nearest atoms: 6 Ti by 0.06 Å outwards on average.", "A learned potential (PET-OMat) gave DFT its first guess, and found no other low minimum by pushing the atoms around this vacancy."]}, "run_times": {"this_property": ["The learned potential PET-OMat, relaxations of a supercell with a vacancy (107 atoms, 1 defect position): 42 s on 16 vCPUs (AMD EPYC).", "r²SCAN relaxation in a fixed cell, 2 runs (18 k-points, 4 steps): 4.8 min (107 atoms) and 4.8 min (108 atoms) on 16 vCPUs (AMD EPYC).", "r²SCAN single point, 5 runs: from 5 s (12 atoms, 1,764 k-points) to 7.3 min (107 atoms, 18 k-points, spin-polarised) on 16 vCPUs, summing to 20 min.", "r²SCAN single point (12 atoms, 162 k-points): 7 s on 4 vCPUs (Intel Xeon).", "Together these used 8.1 vCPU-hours.", "Its runs, timed or not, include those on the perfect crystal, but not any shared ones behind its element's energy."]}}